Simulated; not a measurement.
{"formula": "BaCoO3", "space_group": "P6_3/mmc", "property": "surface energy and band edges", "of": {"face": "(1 1 -2 0)", "termination": "half a plane of BaCoO, with O at 1.25 Å beneath it as cut"}, "method": {"name": "r²SCAN+U (U = 2.3 eV on Co) on a slab", "program": "dft"}, "notes": ["The cut leaves half of one plane on each side, and a face that ends in a whole plane can have very different values.", "The cut breaks 25.7 Ba–O (2.84 to 3.00 Å) and 12.8 Co–O (1.87 to 1.89 Å) bonds per nm², for the two new faces together.", "In the slab, the orbitals that have a U started from the crystal's own filling. The free atoms were slightly shaken. The outer ions' other fillings weren't searched, and one may lie lower.", "The slab is bare and stoichiometric. A learned potential (PET-OMat) chose its cut and starting positions, from which r²SCAN+U relaxed it.", "The remaining notes are on the crystal's structure and ground state.", "In our tests on oxides, the gap in r²SCAN with a U missed measured ones by 0.5 eV on average, and was about as often too wide as too narrow.", "r²SCAN+U can choose the wrong magnetic order, or give one to a crystal that really has none."], "caution": "Some of these results are doubtful; see the notes after them.", "values": {"surface_energy_J_per_m2": null, "ionisation_energy_eV": null, "electron_affinity_eV": null}, "structure": {"cell": {"a": 5.668, "c": 4.76}, "sites": [["Ba", "2c", "1/3", "2/3", 0.25], ["Co", "2a", 0, 0, 0], ["O", "6h", 0.8523, 0.7046, 0.25]], "relaxed_in": "r²SCAN+U (U = 2.3 eV on Co)", "starting_structure": "a calculated one from the Materials Project", "slab": {"atoms": 40, "thickness_A": 11.3, "surface_cell": {"a": 4.76, "b": 9.81, "gamma": 90.0}}}, "ground_state": {"method": "r²SCAN+U", "program": "dft", "energy_above_hull_meV_per_atom": 0, "magnetic_order": "ferromagnetic", "kind_of_order_is_decided_in_this_method": false}, "notes_on_the_results": {"notes": ["The slab, or the cell that it's set against, may not have kept the crystal's state of spins and orbitals. So its figures are unreliable, and none is given as a value.", "The remaining notes are on the crystal's structure and ground state.", "The magnetic order is undecided, since the lowest states are too close to rank with confidence.", "The gap depends on the order: in r²SCAN+U and on the same k-points, another state, with opposed spins and no net moment, has a gap that is 0.05 eV wider."], "on_the_method": {"known_error": "None applies, since it gives no value."}}, "run_times": {"this_property": ["The learned potential PET-OMat, first guess at the structure, which DFT may not use (10 atoms): 12 s on 4 vCPUs (AMD EPYC).", "The learned potential PET-OMat, screening and relaxations of candidate slabs, 3 runs (at most 96 atoms): from 75 s (1 face) to 2.5 min (12 faces) on 16 vCPUs, summing to 5.4 min.", "r²SCAN+U relaxation in a fixed cell, 8 runs (spin-polarised): from 22 s (10 atoms, 96 k-points, 5 steps) to 6.8 min (40 atoms, 8 k-points, cell with vacuum, 19 steps) on 16 vCPUs (AMD EPYC), summing to 19 min.", "r²SCAN+U single point, 4 runs (10 atoms, spin-polarised): from 19 s (135 k-points) to 34 s (96 k-points) on 4 vCPUs (AMD EPYC), summing to 1.8 min.", "r²SCAN+U single point, 6 runs (spin-polarised, cell with vacuum): from 43 s (30 atoms, 20 k-points) to 2.6 min (50 atoms, 12 k-points) on 16 vCPUs (AMD EPYC), summing to 9.4 min.", "r²SCAN+U single point with band energies (50 atoms, 12 k-points, bands at 29 k-points, spin-polarised, cell with vacuum): 3.0 min on 16 vCPUs (AMD EPYC).", "r²SCAN+U single point with band energies (10 atoms, 75 k-points, bands at 1 k-point, spin-polarised): 14 s on 4 vCPUs (AMD EPYC).", "HSE06 single point with band energies (10 atoms, 75 k-points, bands at 2 k-points, spin-polarised): 58 s on 16 vCPUs (AMD EPYC).", "Together these used 10 vCPU-hours.", "These runs were for 4 cuts of its faces together."]}}